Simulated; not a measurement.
{"formula": "AgPdTe", "space_group": "F-43m", "property": "optical response and colour of a metal", "method": {"name": "r²SCAN", "program": "dft", "known_error": "In our tests on 21 metals, its reflectance near 633 nm missed the measured one by 4 percentage points in the median, but by 19 to 28 in copper, TiN and AuAl₂, and in an earlier test by 38 in VN."}, "notes": ["The spectrum is that of independent particles, without local fields or spin–orbit coupling. The free electrons' damping isn't calculated, but taken as 0.1 eV. The transitions between bands are smeared by 0.1 eV, and their lifetimes, which would smooth peaks and dips, are left out.", "A reflectance is a flat surface's at normal incidence, and the colour is that of its mirror reflection in daylight. They and ε are means over polarisations. The film is free-standing and has that mean ε, and the sunlight is AM1.5G. The sphere is far smaller than the wavelength, and a value for a range is a mean over photon energy. The dip is the lowest clear local minimum from 390 to 750 nm, and its place is only rough.", "r²SCAN puts the filled d bands of Ag too high, so any transitions from them begin too low, in a true metal by some tenths of an eV.", "The lowest plasmon is taken as the first energy at which ε₁ rises through zero with an ε₂ under 2, or under 5 if that zero is sharp. The strongest peak of energy loss can lie far higher."], "structure": {"cell": {"a": 6.37}, "sites": [["Ag", "4a", 0, 0, 0], ["Pd", "4c", 0.25, 0.25, 0.25], ["Te", "4b", 0.5, 0.5, 0.5]], "relaxed_in": "r²SCAN", "starting_structure": "a calculated one from the Alexandria database"}, "values": {"unscreened_plasma_energy_of_free_electrons_eV": 5.29, "lowest_plasmon_eV": 1.88, "interband_onset_eV": null, "width_of_clear_window_above_plasmon_eV": 0.0, "reflectance_percent": {"450 nm": 38, "550 nm": 24, "633 nm": 14, "650 nm": 19}, "permittivity_at_633_nm": {"ε1": 1.4, "ε2": 2.5}, "dip_in_reflectance": {"wavelength_nm": 620, "reflectance_percent": 13}, "interband_ε2": {"0.5 eV": 10, "0.75 eV": 15, "1 eV": 16, "1.25 eV": 11, "1.5 eV": 3.9, "2 eV": 2.1, "3 eV": 12, "5 eV": 6.5}, "colour_CIELAB": {"L*": 56, "a*": -8, "b*": -20, "C*": 22}, "sunlight_absorbed_by_an_opaque_piece_percent": 47, "daylight_through_a_10_nm_film_percent": 63, "absorption_of_a_small_sphere_in_water_um2_per_um3": {"400 to 700 nm": 14, "700 to 1350 nm": 17}, "mean_interband_ε2_from_800_to_2500_nm": 12}, "ground_state": {"method": "r²SCAN", "program": "dft", "energy_above_hull_meV_per_atom": 69, "magnetic_order": "none"}, "notes_on_the_results": {"notes": ["With the transitions between bands, the lowest plasmon lies at 1.88 eV, where the mean ε₁ rises through zero and ε₂, with the free electrons' part, is 2.8. With such a loss a zero counts only if its width is under a fifth of its energy, and this one's width is 0.32 eV.", "Up to 8 eV, the mean ε₂ of the transitions between bands has local peaks of 17 at 0.9 eV, 16 at 3.3 eV and 8.6 at 5.6 eV. It is already over 1 at 0.3 eV, the lowest energy that is looked at, so no onset is given. It is over 1 at the plasmon, so no clear window, in which it would stay under 1, opens there.", "Between 0.5 and 5 eV, a small sphere of it in water absorbs with its most prominent peak at 1.70 eV, where its cross-section for each volume is 52 μm² per μm³ and ε is −3.2 + 3.4i. The sphere's plasmon needs ε₁ near −3.5 and a small ε₂."]}, "run_times": {"this_property": ["r²SCAN single point with independent-particle optics (3 atoms, 1,024 k-points, 52 bands, k·p interpolation between the k-points): 27 s on 4 vCPUs (Intel Xeon)."]}}